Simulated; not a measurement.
{"formula": "Pt3V2S8", "space_group": "Pbam", "property": "refractive index and optical absorption", "method": {"name": "r²SCAN by independent particles, moved to HSE06's gap, without excitons, local fields, phonons or spin–orbit coupling", "program": "dft", "known_error": "In our tests on 54 crystals with direct gaps over 1.2 eV, it missed the refractive index measured below the gap by 3% on average, while Abbe numbers were about a quarter too high, and absorption near the edge was often only half the measured."}, "notes": ["If p, d or f levels of Pt form a band edge, spin–orbit coupling mixes them, which can brighten a weak or forbidden transition, though not one that parity forbids.", "The onsets share the error of HSE06's gap. In our tests on nine compounds of Pd, Pt or Ir without moments, none an oxide, fluoride or chloride, HSE06 missed the measured gap by 0.3 eV on average, either way."], "caution": "The crystal's structure or ground state is in some doubt; see the notes after the results.", "values": {"refractive_index_at_long_wavelengths": 3.79, "electronic_permittivity": 14.4, "refractive_index_at_589_nm": 3.85, "refractive_index_at_589_nm_by_polarisation": {"along a": 3.89, "along b": 3.64, "along c": 4.04}, "birefringence_at_long_wavelengths": 0.325, "birefringence_at_589_nm": 0.404, "abbe_number": null, "onset_of_direct_absorption_at_1_per_μm_eV": 1.02, "onset_above_band_gap_eV": 0.23, "onset_of_direct_absorption_at_10_per_μm_eV": 1.07, "direct_absorption_at_589_nm_per_μm": 26, "efficiency_of_an_ideal_solar_cell_0.5_μm_thick_by_direct_absorption_percent": 22.1}, "structure": {"cell": {"a": 10.292, "b": 14.273, "c": 3.407}, "sites": [["Pt", "2a", 0, 0, 0], ["Pt", "4g", 0.1333, 0.2739, 0], ["V", "4h", 0.2033, 0.8736, 0.5], ["S", "4g", 0.0412, 0.8413, 0], ["S", "4g", 0.2252, 0.9925, 0], ["S", "4h", 0.0691, 0.3757, 0.5], ["S", "4h", 0.2383, 0.7112, 0.5]], "relaxed_in": "r²SCAN", "starting_structure": "a guess, made by putting other elements into another crystal's structure, and relaxing or resizing it with learned potentials"}, "ground_state": {"method": "r²SCAN", "program": "dft", "energy_above_hull_meV_per_atom": 50, "magnetic_order": "none"}, "notes_on_the_results": {"notes": ["Every transition is moved up by 0.34 eV, which makes the least direct gap 0.97 eV, as in HSE06. The band gap in HSE06 is 0.79 eV, and without phonons nothing is absorbed between the two.", "The transition across r²SCAN's least direct gap, at Γ, is forbidden or nearly so: its Kane energy 2|p|²/m is under 0.01 eV. The first transition at that point whose mean Kane energy is 1 eV or more lies 1.18 eV higher.", "The polarisations' onsets lie close together: their spread, from where one reaches 1 per μm to where all do, is 0.07 eV.", "Up to 8 eV, the mean ε₂, smoothed by 0.1 eV, has peaks of 8.4 at 1.2 eV and 12 at 2.8 eV.", "Light of 589 nm lies above the direct gap, so the index there is the real part of a complex one, which we haven't tested and which can change fast with the wavelength. The mean index doesn't rise from 656 nm to 486, where it is 4.03 and 3.80, so it has no Abbe number.", "Sunlight (AM1.5G) offers 55.1 mA/cm² above the band gap of 0.79 eV, of which a film 500 nm thick on a mirror, with no reflection at its front, absorbs 47.6 by direct transitions. With only the radiative loss of a perfect absorber with that gap, a film's efficiency would be 22.1%.", "The remaining notes are on the crystal's structure and ground state.", "In r²SCAN, a gap as narrow as this crystal's is often half the real one, or less."]}, "run_times": {"this_property": ["HSE06 single point with band energies (26 atoms, 32 k-points, bands at 5 k-points): 32 s on 32 vCPUs (AMD EPYC).", "HSE06 single point (26 atoms, 32 k-points): 41 s on 32 vCPUs (AMD EPYC).", "r²SCAN single point with independent-particle optics (26 atoms, 72 k-points, 275 bands, k·p interpolation between the k-points): 63 s on 16 vCPUs (AMD EPYC).", "r²SCAN single point with independent-particle optics (26 atoms, 72 k-points, 1 k-point for the optics, 86 empty bands): 35 s on 16 vCPUs (AMD EPYC).", "Together these used 65 vCPU-minutes."]}}